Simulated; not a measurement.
{"formula": "Sn3BiAs4", "space_group": "Cmmm", "property": "surface energy and work function", "of": {"face": "(1 1 0)", "terminations": ["2 As, with 2 Sn at 1.63 Å beneath it as cut", "SnBi, with 2 As at 1.72 Å beneath it as cut"]}, "method": {"name": "r²SCAN+rVV10 on a slab", "program": "dft", "known_error": "In our r²SCAN tests, work functions were 0.2 eV too low on average and up to 0.7 (37 faces of 16 crystals), and five elements' mean surface energies within 21% of measurement; compounds' are untested."}, "notes": ["The surface stress is rough: in our test on one face of a metal, it went from 0.8 to 1.9 N/m with the mesh and the thickness.", "The cut breaks 10.4 Bi–As (2.94 to 2.95 Å) and 10.4 Sn–As (2.89 to 2.90 Å) bonds per nm², for the two new faces together.", "The slab's two sides differ, so its energy and stress are their means, and any pair of numbers is in the order of the terminations.", "The slab is bare and stoichiometric. A learned potential (PET-OMat) chose its cut and starting positions, from which r²SCAN+rVV10 relaxed it, with its middle held. A reconstruction may have been missed, and no other thickness was tried.", "The values leave out spin–orbit coupling."], "structure": {"cell": {"a": 8.199, "b": 11.564, "c": 4.089}, "sites": [["Sn", "2a", 0, 0, 0], ["Sn", "4f", 0.25, 0.25, 0.5], ["Bi", "2b", 0.5, 0, 0], ["As", "4h", 0.241, 0, 0.5], ["As", "4i", 0, 0.2458, 0]], "relaxed_in": "r²SCAN+rVV10", "starting_structure": "a calculated one from the Alexandria database", "slab": {"atoms": 16, "thickness_A": 13.4, "surface_cell": {"a": 4.09, "b": 7.09, "gamma": 90.0}}}, "values": {"mean_surface_energy_J_per_m2": 0.64, "work_function_eV": [5.43, 4.23], "mean_tensile_surface_stress_averaged_over_directions_N_per_m": 1.8, "outer_atoms_move_out_from_slab_middle_A": [{"As": 0.03}, {"Bi": 0.15, "Sn": 0.15}]}, "ground_state": {"method": "r²SCAN+rVV10", "program": "dft", "energy_above_hull_meV_per_atom": 29, "magnetic_order": "none"}, "notes_on_the_results": {"notes": ["Another cut of this face gives 0.65 J/m²."]}, "run_times": {"this_property": ["The learned potential PET-OMat, first guess at the structure, which DFT may not use (8 atoms): 10 s on 4 vCPUs (AMD EPYC).", "The learned potential PET-OMat, screening and relaxations of candidate slabs, 3 runs (at most 112 atoms): from 33 s (1 face) to 2.9 min (13 faces) on 16 vCPUs (AMD EPYC), summing to 4.1 min.", "r²SCAN+rVV10 relaxation in a fixed cell, 4 runs (cell with vacuum): from 74 s (16 atoms, 54 k-points, 9 steps) to 2.6 min (32 atoms, 30 k-points, 5 steps) on 16 vCPUs (Intel Xeon), summing to 6.7 min.", "r²SCAN+rVV10 single point, 8 runs: from 29 s (8 atoms, 1,120 k-points) to 1.8 min (24 atoms, 98 k-points, cell with vacuum) on 16 vCPUs, summing to 8.0 min.", "Together these used 5.0 vCPU-hours.", "These runs were for 4 cuts of its faces together."]}}